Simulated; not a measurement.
{"material": "amorphous La₂₉Ti₂₆Ta₂₄Si₂₁ oxide", "family": "optical oxide films and glasses", "design": {"base": "Ti", "second": "Ta", "second_percent": 24, "third": "Si", "third_percent": 21, "fourth": "La", "fourth_percent": 29}, "nominal_atomic_percent": {"La": 9.75, "O": 66.39, "Si": 7.06, "Ta": 8.07, "Ti": 8.74}, "method": "One cell of this glass, which learned potentials quenched from the melt and DFT then relaxed. One cell's values scatter about the glass's. Springs kept the hot anions from pairing. So fast a quench leaves more disorder than a real glass has, and the composition may really crystallise or unmix. VASP then calculated the cells in r²SCAN+rVV10 at one k-point, without spin. A cell counts as relaxed if no force is over 0.15 eV/Å. A learned potential proposes how the ions follow a strain or a field, and directions in which it slides are pinned. That can leave one cell's modulus a fifth too high. The moduli are Voigt's averages, an upper bound. Neighbours are counted within 1.32 times the cation's usual distance to its three nearest anions, and their means are over the cations. The mean bond length averages each kind of bond's median. The formation energy is from the elements' crystals and molecules, whose runs had their own cutoff and k-meshes, with no correction. The electrons' responses are plain r²SCAN's. The spectrum is of independent electrons on a finer mesh, with the empty bands raised by HSE06's shift. Tauc's line is fitted where α is 30,000 to 200,000 per cm, and no gap is given where it ends well below the cells' lowest transitions. The index is at 633 nm, from ε∞ in a finite field, with that spectrum's dispersion.", "check_against_measurements": {"summary": "Against measurements on dense films and bulk glasses of oxides and oxynitrides, this method's mean error, and its root-mean-square error in a change, were: density 1% low and 5% (45 cases); Young's modulus 18% low and 21% (29 cases); index 1% high and 3% (34 cases); dielectric constant κ 3% low and 37% (76 cases); Tauc gap 13% low and 23% (31 cases, and 1 with no value). Over amorphous materials of all sorts, they were 1% high and 2% for 50 bond lengths, and 1% high and 13% for 53 coordination numbers. No formation energy or thermal conductivity was compared.", "properties": {"density": {"bar": "met", "least_change_taken_as_resolved": "12%"}, "Young's modulus": {"bar": "missed, with an error in a change of 21% (23% among films), against a bar of 11% and 64% for predicting no change", "least_change_taken_as_resolved": "26%"}, "refractive index": {"bar": "missed, with an error in a change of 4.1% among films, against a bar of 3.5% and 19% for predicting no change", "least_change_taken_as_resolved": "7%"}, "dielectric constant κ": {"bar": "missed, with an error in a change of 37% (45% among films), against a bar of 15% and 90% for predicting no change", "least_change_taken_as_resolved": "57%"}, "Tauc gap": {"bar": "missed, with an error in a change of 23%, against a bar of 9% and 39% for predicting no change", "least_change_taken_as_resolved": "26%"}, "mean bond length": {"bar": "missed, with an error in a change of 2.7% among films, against a bar of 2% and 22% for predicting no change", "least_change_taken_as_resolved": "4%"}, "mean coordination number": {"bar": "missed, with an error in a change of 13% (15% among films), against a bar of 10% and 69% for predicting no change", "least_change_taken_as_resolved": "17%"}}}, "atoms_in_the_cell": {"La": 10, "O": 67, "Si": 7, "Ta": 8, "Ti": 9}, "density_g_per_cm3": 5.522, "youngs_modulus_gpa": 78.561, "mean_coordination": 5.794, "mean_bond_length_angstrom": 2.129, "formation_energy_ev_per_atom": -3.351, "bulk_modulus_gpa": 61.984, "shear_modulus_gpa": 30.48, "failures": [], "structure_from_the_learned_potential": {"cubic_cell_side_angstrom": 11.13, "positions_angstrom": {"La": [[5.116, 1.757, 3.737], [1.404, 10.635, 8.706], [5.424, 9.695, 9.298], [9.033, 4.159, 10.809], [2.089, 4.089, 10.55], [9.995, 7.733, 0.041], [2.892, 9.307, 5.292], [3.245, 0.486, 0.655], [11.066, 4.602, 6.264], [6.743, 2.817, 7.823]], "O": [[7.358, 4.824, 9.222], [9.568, 10.554, 4.695], [0.251, 9.176, 3.439], [5.463, 5.962, 1.46], [2.211, 8.787, 7.489], [1.633, 2.322, 1.044], [4.498, 11.073, 5.145], [2.904, 0.279, 2.948], [3.761, 5.22, 3.73], [6.853, 6.682, 5.605], [2.788, 2.739, 3.821], [7.015, 9.587, 4.631], [2.275, 5.373, 1.513], [7.103, 0.224, 2.515], [4.325, 7.545, 8.713], [9.018, 9.267, 7.432], [1.277, 8.586, 1.012], [3.748, 0.049, 8.049], [9.177, 0.865, 0.683], [2.433, 4.21, 5.843], [9.437, 6.441, 6.648], [5.038, 1.453, 9.799], [0.105, 2.568, 4.477], [10.41, 3.525, 2.068], [6.806, 7.492, 8.149], [9.296, 6.806, 9.085], [11.066, 6.898, 2.313], [4.227, 2.709, 7.588], [8.181, 6.212, 0.694], [9.321, 4.332, 4.39], [2.665, 5.01, 8.491], [6.894, 0.971, 5.244], [0.745, 6.531, 7.521], [11.044, 8.626, 5.893], [4.559, 4.025, 10.488], [6.668, 10.915, 7.622], [6.281, 3.688, 4.525], [3.011, 9.614, 10.361], [0.135, 0.693, 2.622], [8.49, 9.15, 1.216], [5.432, 5.166, 7.315], [11.083, 8.692, 9.185], [10.29, 0.224, 8.851], [2.065, 7.099, 10.083], [8.829, 1.925, 3.536], [0.552, 2.341, 7.307], [2.492, 1.78, 9.535], [0.833, 11.099, 11.107], [8.677, 1.534, 7.55], [4.954, 1.971, 1.418], [2.415, 7.74, 3.312], [1.065, 4.917, 3.85], [11.074, 5.304, 0.19], [7.385, 6.009, 3.182], [1.528, 0.119, 5.341], [9.018, 8.018, 4.164], [9.78, 3.995, 8.352], [7.01, 3.99, 1.233], [10.846, 2.539, 10.308], [3.447, 6.556, 6.554], [5.824, 10.433, 0.339], [5.058, 8.856, 6.429], [7.85, 4.461, 6.621], [5.237, 7.719, 3.506], [3.737, 7.832, 0.969], [7.36, 2.422, 10.174], [7.896, 10.296, 9.885]], "Si": [[2.517, 4.309, 4.221], [2.55, 8.244, 11.104], [7.029, 5.603, 1.63], [1.025, 8.083, 2.557], [3.838, 1.534, 8.673], [9.955, 3.056, 3.579], [10.185, 9.074, 4.58]], "Ta": [[7.684, 10.701, 0.735], [5.802, 2.907, 0.029], [4.071, 6.707, 2.505], [11.089, 1.323, 0.797], [1.474, 1.181, 3.865], [10.421, 7.853, 7.614], [7.936, 6.013, 7.929], [10.299, 2.168, 8.433]], "Ti": [[3.701, 4.566, 7.16], [5.983, 10.44, 5.929], [8.557, 10.776, 8.251], [0.546, 5.179, 1.957], [7.504, 4.846, 4.841], [7.171, 7.769, 4.214], [5.183, 7.105, 7.165], [8.109, 0.338, 4.055], [2.462, 7.129, 8.182]]}}, "structure_relaxed_by_dft": {"cubic_cell_side_angstrom": 11.09, "positions_angstrom": {"La": [[5.106, 1.746, 3.714], [1.414, 10.603, 8.641], [5.417, 9.554, 9.257], [9.02, 4.175, 10.771], [2.124, 4.118, 10.528], [9.888, 7.781, 0.037], [2.909, 9.257, 5.25], [3.277, 0.458, 0.634], [11.014, 4.569, 6.209], [6.739, 2.738, 7.795]], "O": [[7.279, 4.778, 9.223], [9.538, 10.554, 4.736], [0.226, 9.183, 3.424], [5.447, 6.0, 1.441], [2.209, 8.736, 7.453], [1.65, 2.314, 1.044], [4.484, 11.061, 5.15], [2.9, 0.25, 2.928], [3.748, 5.204, 3.715], [6.807, 6.671, 5.587], [2.774, 2.724, 3.802], [6.986, 9.592, 4.648], [2.266, 5.414, 1.525], [7.038, 0.241, 2.539], [4.315, 7.462, 8.662], [8.986, 9.215, 7.386], [1.235, 8.552, 0.99], [3.788, 0.018, 8.032], [9.159, 0.798, 0.707], [2.406, 4.199, 5.817], [9.379, 6.401, 6.619], [5.069, 1.546, 9.706], [0.098, 2.555, 4.454], [10.375, 3.504, 2.029], [6.777, 7.448, 8.135], [9.262, 6.754, 9.062], [10.983, 6.888, 2.328], [4.231, 2.664, 7.47], [8.146, 6.238, 0.668], [9.282, 4.331, 4.348], [2.696, 4.97, 8.444], [6.87, 1.008, 5.272], [0.746, 6.471, 7.483], [11.027, 8.582, 5.883], [4.543, 4.063, 10.503], [6.659, 10.871, 7.656], [6.247, 3.696, 4.477], [2.99, 9.557, 10.286], [0.138, 0.682, 2.613], [8.385, 9.107, 1.344], [5.437, 5.131, 7.276], [11.041, 8.655, 9.155], [10.262, 0.218, 8.847], [2.066, 7.039, 10.033], [8.78, 1.922, 3.504], [0.538, 2.361, 7.266], [2.5, 1.785, 9.467], [0.864, 11.056, 11.051], [8.658, 1.475, 7.513], [4.97, 1.969, 1.391], [2.379, 7.727, 3.299], [1.043, 4.906, 3.826], [11.05, 5.321, 0.178], [7.362, 6.028, 3.169], [1.533, 0.098, 5.351], [8.976, 8.012, 4.196], [9.677, 3.972, 8.317], [7.005, 4.007, 1.238], [10.793, 2.534, 10.277], [3.45, 6.532, 6.486], [5.77, 10.432, 0.305], [5.06, 8.836, 6.427], [7.803, 4.424, 6.582], [5.181, 7.74, 3.536], [3.708, 7.836, 0.969], [7.407, 2.375, 10.169], [7.934, 10.108, 9.905]], "Si": [[2.496, 4.296, 4.195], [2.513, 8.203, 11.051], [7.006, 5.621, 1.619], [0.985, 8.076, 2.548], [3.847, 1.529, 8.604], [9.915, 3.047, 3.545], [10.151, 9.07, 4.594]], "Ta": [[7.633, 10.659, 0.766], [5.814, 2.922, 0.014], [4.042, 6.707, 2.5], [11.071, 1.318, 0.786], [1.473, 1.16, 3.865], [10.389, 7.788, 7.589], [7.888, 5.949, 7.916], [10.252, 2.158, 8.404]], "Ti": [[3.71, 4.524, 7.103], [5.958, 10.438, 5.954], [8.544, 10.684, 8.264], [0.526, 5.191, 1.94], [7.471, 4.847, 4.81], [7.134, 7.785, 4.202], [5.176, 7.05, 7.086], [8.074, 0.35, 4.074], [2.471, 7.08, 8.137]]}}, "run_times": ["melt and quench on the learned potential PET-MAD-S 1.6 (with VASP's single points, to correct its pressure), 6 runs (99 to 101 atoms): 6,415 to 9,959 s each on 4 vCPUs (AMD EPYC).", "r²SCAN+rVV10 relaxation in VASP, 6 runs (99 to 101 atoms): 720 to 6,295 s each on 16 vCPUs (AMD EPYC, Intel Xeon).", "r²SCAN response to a field in VASP, 4 runs (99 to 101 atoms): 1,494 to 3,068 s each on 16 vCPUs (AMD EPYC, Intel Xeon).", "r²SCAN+rVV10 force constants in VASP, 4 runs (99 to 101 atoms): 1,261 to 1,663 s each on 16 vCPUs (AMD EPYC, Intel Xeon).", "r²SCAN+rVV10 elastic constants in VASP, 5 runs (99 to 101 atoms): 1,446 to 2,418 s each on 16 vCPUs (AMD EPYC, Intel Xeon).", "HSE06 levels in VASP, 4 runs (99 to 101 atoms): 296 to 678 s each on 16 vCPUs (AMD EPYC).", "r²SCAN optical spectrum in VASP, 4 runs (99 to 101 atoms): 682 to 1,297 s each on 16 vCPUs (AMD EPYC, Intel Xeon).", "r²SCAN+rVV10 elastic constants in VASP, with no result: 1,748 s on 16 vCPUs (AMD EPYC).", "r²SCAN response to a field in VASP (again, by damped steps, as the Born charges had missed their sum rule) (99 atoms): 1,979 s on 16 vCPUs (Intel Xeon)."]}